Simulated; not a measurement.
{"formula": "Pr(HF)(BF4)2F", "space_group": "P2_1/m", "property": "a calculation that gave no result", "of": {"calculation": "a search for hops corrected by DFT", "settings": {"ion": "Pr", "by": "vacancy", "directions": 1}}, "method": {"name": "a search for hops corrected by DFT, for the crystal as relaxed in r²SCAN", "program": "UPET 0.3.1, and our DFT code"}, "notes": ["The remaining notes are on the crystal's structure and ground state.", "Pr is calculated as trivalent, with its 4f electrons held in the core, so their moment and levels are left out. Its PAW file is pslibrary's, regenerated with an added f projector that was set by agreement with VASP.", "Pr's filled 4f level can really lie above the anions' bands, and narrow the gap greatly.", "The gap in r²SCAN is usually too narrow, unless a real 4f level lies inside it."], "structure": {"cell": {"a": 7.192, "b": 5.928, "c": 8.756, "beta": 112.88}, "sites": [["Pr", "2e", 0.2357, 0.25, 0.1582], ["B", "2e", 0.4219, 0.25, 0.8107], ["B", "2e", 0.739, 0.25, 0.5493], ["H", "2e", 0.9453, 0.25, 0.3636], ["F", "2a", 0, 0, 0], ["F", "2e", 0.2809, 0.25, 0.8868], ["F", "2e", 0.33, 0.25, 0.6428], ["F", "2e", 0.5757, 0.25, 0.3959], ["F", "2e", 0.9192, 0.25, 0.525], ["F", "2e", 0.9522, 0.25, 0.2561], ["F", "4f", 0.2695, 0.5575, 0.3605], ["F", "4f", 0.4527, 0.5573, 0.1322]], "relaxed_in": "r²SCAN", "starting_structure": "a calculated one from the Materials Project"}, "ground_state": {"method": "r²SCAN", "program": "our DFT code", "energy_above_hull_meV_per_atom": 0, "magnetic_order_without_4f_moments": "none"}, "notes_on_the_results": {"notes": ["No barrier is given for Pr by vacancies, since DFT didn't settle the vacancy in 10 steps from the learned potential's structure. The search ran in the learned potential PET-OMat, in a supercell of 56 atoms that repeats every 8.9 Å, with the crystal's lattice held. The vacancy is made by removing Pr³⁺, against a uniform background charge. A real vacancy may take a lower charge than that. As the potential relaxes it in this supercell, without DFT, the vacancy is on a single site (1 atom of F has moved 1.9 Å). Energies are counted from the vacancy's lowest form, and the potential's values, in the same supercell, are in brackets. Those values and all of the potential's other figures below come from structures that the potential relaxed and DFT didn't. The hop calculated in r²SCAN is one of 5.93 Å along b, with its saddle at −0.45 eV (2.46). DFT's steps broke off before they had settled the lowest vacancy and the saddle at −0.45 eV, so each of those energies is only the last step's, and is no result. The potential's own energies, on structures that it relaxed and DFT didn't, give 2.46 eV in this supercell. DFT has no energy for the saddle that limits the path, so none of its figures counts as a value. In the supercell the potential has 2.46 eV for the saddle that limits its own easiest path, and on the same structures, with no atom moved, a second potential, MACE-MPA-0, has 2.55 eV."]}, "run_times": {"this_calculation": ["The learned potential PET-OMat, relaxations and nudged elastic bands for a vacancy's hops, then single points of the smaller cell in MACE-MPA-0 (55 atoms, at least 3 paths, minima and saddles relaxed again with 279 atoms): 67 min on 16 vCPUs (Intel Xeon).", "The learned potential PET-OMat, finite-difference Hessian to precondition DFT's steps, 2 runs (55 atoms): 38 to 40 s each on 4 vCPUs (AMD EPYC).", "Our DFT code, r²SCAN single point, 22 runs (55 atoms, 1 k-point, charged cell): 12 to 28 s each on 4 vCPUs, summing to 5.5 min.", "Together these used 18 vCPU-hours."]}}